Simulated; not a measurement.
{"formula": "LiFePO4", "space_group": "Pnma", "property": "the gap and the moments in a hybrid functional", "method": {"name": "a hybrid functional, starting from the crystal as relaxed in r²SCAN+U (U = 2.5 eV on Fe)", "program": "dft", "settings": {"hybrid": "r2SCANh"}, "run_in": "r²SCANh", "as_run": ["The DFT code calculated the crystal as relaxed in r²SCAN+U, with no atom moved and in its magnetic order, in r²SCANh, which has 10% exact exchange at every range, with the rest of exchange and correlation from r²SCAN."], "in_general": "Bands and any moments are made self-consistent in the hybrid from the ground state's magnetic order, with atoms held and without spin–orbit coupling. The less a crystal screens, the more exact exchange it needs. In our tests against 125 nonmagnetic solids' measured gaps, HSE06 was mostly nearer where PBE0 gave under 5 eV, which averaged 0.5 too wide. PBE0 was nearer above. Beyond 6.5 eV both fell short. The DFT code gives the levels and the moments, and our own scripts find the band edges among them."}, "notes": ["The DFT code calculated the crystal as relaxed in r²SCAN+U, with no atom moved and in its magnetic order, in r²SCANh, which has 10% exact exchange at every range, with the rest of exchange and correlation from r²SCAN."], "structure": {"cell": {"a": 10.317, "b": 6.009, "c": 4.688}, "sites": [["Li", "4a", 0, 0, 0], ["Fe", "4c", 0.2186, 0.25, 0.4716], ["P", "4c", 0.4063, 0.25, 0.9169], ["O", "4c", 0.044, 0.25, 0.7102], ["O", "4c", 0.4051, 0.25, 0.2419], ["O", "8d", 0.1651, 0.5462, 0.2843]], "relaxed_in": "r²SCAN+U (U = 2.5 eV on Fe)", "starting_structure": "a measured one from the Crystallography Open Database"}, "values": {"band_gap_by_r²SCANh_in_eV": 3.02}, "notes_on_the_results": {"notes": ["Band gap (r²SCANh): 3.02 eV, indirect, from the zone-boundary point k = (0, 0.5, 0.5) to Γ. The least direct gap is 3.06 eV, at Γ. r²SCAN+U's own gap is 3.43 eV, and its least direct gap is 3.46 eV. Here k is in the reciprocal axes of the conventional cell.", "Moments in r²SCANh: Fe 3.45 (3.46 before) μB, with a net moment of 0.00 μB per formula unit."]}, "run_times": {"this_calculation": ["r²SCANh single point with band energies, 2 runs (28 atoms, 16 k-points, bands at 4 k-points, spin-polarised): 1.9 to 2.0 min each on 16 vCPUs (AMD EPYC).", "PBEsol+U single point, 2 runs (28 atoms, 12 k-points, spin-polarised): 27 to 43 s each on 4 vCPUs (Intel Xeon).", "PBEsol+U search for the lowest filling of the orbitals (28 atoms, 12 k-points, spin-polarised, light settings): 71 s on 4 vCPUs (Intel Xeon).", "Together these used 73 vCPU-minutes."]}}